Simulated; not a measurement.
{"formula": "Fe3Ni", "space_group": "P4/mmm", "property": "magnetic moments under pressure", "method": {"name": "r²SCAN, from cells of slightly less and more volume with the shape and atoms relaxed, at 0 K", "program": "dft", "known_error": "In our tests of r²SCAN on three strongly magnetic metals, the net moment's fall with pressure was within 12% of the measured one in two of them, but three times too small in YFe₂, and in 29 crystals whose d ln m/d ln V was 1 or more, another meta-GGA found no magnetic order in half, and typically differed by a factor of two in the rest."}, "notes": ["The remaining notes are on the crystal's structure and ground state.", "r²SCAN puts the magnetic metals Cr, Fe and Co too low in energy beside many of their compounds, so one that has been made can seem unstable, most of all where that element is among its competing phases.", "r²SCAN can give a metal moments that are too large, or that the real one lacks, and can choose the wrong order."], "structure": {"cell": {"a": 3.989, "c": 2.911}, "sites": [["Fe", "1a", 0, 0, 0], ["Fe", "2e", 0, 0.5, 0.5], ["Ni", "1c", 0.5, 0.5, 0]], "relaxed_in": "r²SCAN", "starting_structure": "a guess, made by putting other elements into another crystal's structure, and relaxing or resizing it with learned potentials"}, "values": {"log_moment_slope_with_log_volume": 0.44, "hydrostatic_bulk_modulus_GPa": 186}, "ground_state": {"method": "r²SCAN", "program": "dft", "energy_above_hull_meV_per_atom": 25, "magnetic_order": "ferromagnetic"}, "notes_on_the_results": {"notes": ["With 2% less and more volume (steps of 0.02 in ln V), and the shape and atoms relaxed, in the same magnetic order, the pressure changes by +3.91 and −3.54 GPa, which is a bulk modulus of 186 GPa. Each 1% of volume changes a by 0.38% and c by 0.25%.", "The integral of the spin density's size, which is 2.58 μB per atom, changes by −0.88% when squeezed and by +0.89% when stretched, so d ln m/d ln V is 0.44. The net moment changes by −0.064 and +0.067 μB per formula unit."]}, "run_times": {"this_property": ["r²SCAN relaxation in a fixed cell, 5 runs (4 atoms, 4,536 k-points, spin-polarised, 1 step): 12 to 15 s each on 16 vCPUs (AMD EPYC), summing to 64 s."]}}